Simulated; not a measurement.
{"formula": "TaCoCuAl", "space_group": "F-43m", "property": "plasma frequency and Fermi velocity", "method": {"name": "r²SCAN", "program": "The DFT code and BoltzTraP2 26.3.1", "known_error": "In our tests on 28 metals, its plasma frequencies missed the measured ones by 13% in the median and were mostly too high, most of all in the magnets Fe and FeSn, at 1.7 and 2.6 times the measured."}, "notes": ["BoltzTraP2 interpolated the bands from 512 irreducible k-points. The sums over the Fermi surface are at 300 K, without spin–orbit coupling, averaged over magnetic domains. The plasma frequency is Drude's, unscreened. All electrons are taken to have one mean free path λ, which isn't calculated. Correlations that make electrons heavier are left out.", "These are the figures of the magnetic order that is given, and can change much with that order.", "The remaining notes are on the crystal's structure and ground state.", "r²SCAN puts the magnetic metals Cr, Fe and Co too low in energy beside many of their compounds, so one that has been made can seem unstable, most of all where that element is among its competing phases.", "The ground state's two gaps alone don't show whether spin–orbit coupling has inverted the bands."], "caution": "Some of these results are doubtful; see the notes after them.", "structure": {"cell": {"a": 5.969}, "sites": [["Ta", "4a", 0, 0, 0], ["Co", "4c", 0.25, 0.25, 0.25], ["Cu", "4d", 0.75, 0.75, 0.75], ["Al", "4b", 0.5, 0.5, 0.5]], "relaxed_in": "r²SCAN", "starting_structure": "a calculated one from the Open Quantum Materials Database"}, "values": {"plasma_frequency_eV": 0.35, "rms_fermi_velocity_1e5_m_per_s": 1.5, "resistivity_times_mean_free_path_1e-16_ohm_m2": 676}, "ground_state": {"method": "r²SCAN", "program": "dft", "energy_above_hull_meV_per_atom": 120, "magnetic_order": "antiferromagnetic"}, "notes_on_the_results": {"notes": ["On their own k-mesh, these sums have 0.028 states per eV and atom at the Fermi level.", "In this method it has few carriers, whose number rests on a slight overlap of the bands, so these figures are only rough.", "The remaining notes are on the crystal's structure and ground state.", "Only some starts reach its moments, and DFT often gives such a metal moments that the real one lacks, so this one's may not be real."]}, "run_times": {"this_property": ["r²SCAN single point with band energies, 5 runs (8 atoms, 864 k-points, spin-polarised): from 18 s (bands at 98 k-points) to 35 s (bands at 320 k-points) on 16 vCPUs (AMD EPYC), summing to 2.2 min.", "BoltzTraP2, band interpolation and Boltzmann transport, 3 runs (8 atoms, 8 bands): from 3 s (98 irreducible k-points) to 4 s (512 irreducible k-points) on 4 vCPUs (Intel Xeon), summing to 11 s.", "Together these used 36 vCPU-minutes."]}}